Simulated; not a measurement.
{"formula": "Ta2Rh2Au", "space_group": "P4/mbm", "property": "relaxed structure and formation energy", "method": {"name": "r²SCAN", "program": "our DFT code", "known_error": "On alloys and other crystals with few anions or none in our tests, it missed measured formation enthalpies by 0.05 eV per atom and volumes by 1.5% on average. Its competing phases and elements may have used any of our builds. Put on one zero, their energies agreed within 0.13 meV per atom in nine of ten, but about one magnetic run in fifty ended in another state."}, "notes": ["A learned potential took the relaxation's first steps, and DFT finished it. No distortion of lower symmetry was looked for, except any that an order of spins or orbitals brings, so the crystal may be unstable against one.", "The values with spin–orbit coupling rest on a further run, with no atom moved. All the others leave it out. In our tests on six compounds, our DFT code and VASP differed by 0.01 eV per atom on average in the coupling's effect on the formation energy.", "The hull is built from a list of measured and predicted phases of these elements, in the same method. Most of those were relaxed by a learned potential and then loosely by DFT, which in a few left the potential's cell as it was.", "In our tests the cohesive energies of 22 transition metals missed by 0.4 eV per atom on average, and a compound carries its elements' errors in proportion.", "The states at the Fermi level are averaged over about 0.1 eV.", "The formation energy is relative to bcc Ta, fcc Rh and fcc Au.", "Our list of phases has no other structure of this formula, so none was compared."], "structure": {"cell": {"a": 7.471, "c": 2.948}, "sites": [["Ta", "4g", 0.1671, 0.6671, 0], ["Rh", "4h", 0.369, 0.869, 0.5], ["Au", "2b", 0, 0, 0.5]], "relaxed_in": "r²SCAN", "before_relaxation": {"source": "a calculated one from the Alexandria database", "space_group": "P4/mbm", "cell": {"a": 7.552, "c": 2.956}, "sites": [["Ta", "4g", 0.166, 0.666, 0], ["Rh", "4h", 0.3688, 0.8688, 0.5], ["Au", "2b", 0, 0, 0.5]]}}, "values": {"formation_energy_eV_per_atom": -0.364, "energy_above_hull_meV_per_atom": 84, "cohesive_energy_eV_per_atom": 6.41, "band_gap_eV": 0.0, "states_at_fermi_level_per_eV_per_atom": 0.69, "unenhanced_sommerfeld_coefficient_mJ_per_K2_per_mol_of_atoms": 1.63, "density_g_per_cm3": 15.44, "volume_Å3_per_atom": 16.45, "magnetic_order": "none", "formation_energy_with_spin_orbit_eV_per_atom": -0.374, "band_gap_with_spin_orbit_eV": 0.0, "states_at_fermi_level_with_spin_orbit_per_eV_per_atom": 0.68, "dimensions_of_bonding": 3, "is_polar": false, "nearest_neighbours_Å": {"Ta–Rh": 2.59, "Rh–Au": 2.93}, "neighbours": {"Ta": "6 Rh (2 at 2.59 and 4 at 2.68 Å), 2 Ta at 2.95 Å and 4 Au at 3.15 Å", "Rh": "6 Ta (2 at 2.59 and 4 at 2.68 Å), 3 Rh (1 at 2.77 and 2 at 2.95 Å) and 2 Au at 2.93 Å", "Au": "4 Rh at 2.93 Å, 2 Au at 2.95 Å and 8 Ta at 3.15 Å"}, "lowest_mixture_of_other_formulas": [{"formula": "TaRhAu", "space_group": "I4mm", "share_of_atoms": 0.6, "formation_energy_eV_per_atom": -0.395, "structure_is_from": "Alexandria"}, {"formula": "TaRh2", "space_group": "I4_1/amd", "share_of_atoms": 0.24, "formation_energy_eV_per_atom": -0.633, "structure_is_from": "our own calculations"}, {"formula": "Ta3Rh", "space_group": "Pm-3n", "share_of_atoms": 0.16, "formation_energy_eV_per_atom": -0.364, "structure_is_by_analogy": true}], "energy_above_that_mixture_meV_per_atom": 84}, "notes_on_the_results": {"notes": ["No lower state came from starting with parallel or opposed spins."]}, "run_times": {"relaxation_and_ground_state": ["The learned potential PET-MAD, first guess at the structure, which DFT may not use (10 atoms): 22 s on 4 vCPUs (AMD EPYC).", "Our DFT code, r²SCAN single point, 10 runs: from 8 s (10 atoms, 72 k-points, spin-polarised) to 30 s (10 atoms, 192 k-points, spin-polarised, light settings) on 4 vCPUs (Intel Xeon), summing to 3.1 min.", "Our DFT code, r²SCAN single point (20 atoms, 96 k-points, spin-polarised, light settings): 21 s on 16 vCPUs (Intel Xeon).", "Our DFT code, r²SCAN relaxation (10 atoms, 224 k-points, 6 steps): 22 s on 4 vCPUs (Intel Xeon).", "Our DFT code, r²SCAN relaxation (10 atoms, 550 k-points, 5 steps): 15 s on 16 vCPUs (Intel Xeon).", "Our DFT code, r²SCAN single point with band energies (10 atoms, 256 k-points, bands at 158 k-points): 14 s on 16 vCPUs (Intel Xeon).", "Our DFT code, r²SCAN single point with density of states (10 atoms, 108 k-points, 864-point k-mesh for the density of states): 23 s on 4 vCPUs (Intel Xeon).", "Our DFT code, r²SCAN+SOC single point with density of states (10 atoms, 108 k-points, 864-point k-mesh for the density of states): 32 s on 16 vCPUs (Intel Xeon).", "Together these used 39 vCPU-minutes."]}}